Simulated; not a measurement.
{"series": "Loss of Me from MMe2(NH2)2 as a radical, in the gas", "what_changes": "the central atom, M", "about": "These values are gathered from the members' own records, and the series may have further members that aren't given here. A pair of members is compared in the methods that have both. The methods disagree on it if two put it in opposite orders, each by more than any stated margin, and it's otherwise too close to tell if one is within that margin. Signs are counted likewise. A percentage is null where the mean size is within the margin. Agreement between methods doesn't show that they're right.", "quantities": [{"quantity": "the reaction's enthalpy at 298 K, in kJ/mol", "methods_and_checks": ["Single points, in Gaussian bases, on PBE0-D3(BJ) structures, with shared vibrational and spin–orbit terms. CCSD(T) is in a triple-zeta basis, with MP2's correction to quadruple zeta. A member may never have been made. The check that follows covers only the members that are marked as within it. On 36 measured main-group bond enthalpies (nearly all to H, halogens or alkyls, and none of them to Ga or In), ωB97M-V is off by a mean of 10 kJ/mol (3.1%), and passes the marks that were set beforehand."], "members": [{"member": "SiMe2(NH2)2", "note": "It's within the check.", "ωB97M-V": 396.8, "PBE0-D3(BJ)": 373.6, "r²SCAN-D4": 357.1, "ωB97M(2)": 395.3, "CCSD(T)": 387.2}, {"member": "GeMe2(NH2)2", "note": "It's within the check.", "ωB97M-V": 325.7, "PBE0-D3(BJ)": 315.2, "r²SCAN-D4": 294.5, "ωB97M(2)": 333.7, "CCSD(T)": 330.6}, {"member": "SnMe2(NH2)2", "note": "It's within the check.", "ωB97M-V": 280.0, "PBE0-D3(BJ)": 267.1, "r²SCAN-D4": 243.7, "ωB97M(2)": 285.2, "CCSD(T)": 281.0}], "agreement": {"margin": 4.0, "all methods": {"on_each_member's_sign": {"agree": 3, "disagree": 0}, "on_each_pair's_order": {"agree": 3, "disagree": 0}}, "PBE0-D3(BJ) against ωB97M-V": {"on_each_member's_sign": {"agree": 3, "disagree": 0}, "on_each_pair's_order": {"agree": 3, "disagree": 0}, "mean_difference": -15.5, "mean_absolute_difference_as_percent_of_the_mean_size": 4.6, "mean_absolute_difference_in_changes_between_members_as_percent_of_their_mean_size": 10.9}, "r²SCAN-D4 against ωB97M-V": {"on_each_member's_sign": {"agree": 3, "disagree": 0}, "on_each_pair's_order": {"agree": 3, "disagree": 0}, "mean_difference": -35.7, "mean_absolute_difference_as_percent_of_the_mean_size": 10.7, "mean_absolute_difference_in_changes_between_members_as_percent_of_their_mean_size": 7.3}, "ωB97M(2) against ωB97M-V": {"on_each_member's_sign": {"agree": 3, "disagree": 0}, "on_each_pair's_order": {"agree": 3, "disagree": 0}, "mean_difference": 3.9, "mean_absolute_difference_as_percent_of_the_mean_size": 1.5, "mean_absolute_difference_in_changes_between_members_as_percent_of_their_mean_size": 8.1}, "CCSD(T) against ωB97M-V": {"on_each_member's_sign": {"agree": 3, "disagree": 0}, "on_each_pair's_order": {"agree": 3, "disagree": 0}, "mean_difference": -1.23, "mean_absolute_difference_as_percent_of_the_mean_size": 1.5, "mean_absolute_difference_in_changes_between_members_as_percent_of_their_mean_size": 12.4}}}, {"quantity": "the length of the bond that breaks, in Å", "methods_and_checks": ["Relaxed in PBE0-D3(BJ), in the DFT code. On 33 measured gas-phase bond lengths, PBE0-D3(BJ) is off by a mean of 0.009 Å (0.5%), and passes the marks that were set beforehand."], "members": [{"member": "SiMe2(NH2)2", "PBE0-D3(BJ)": 1.871}, {"member": "GeMe2(NH2)2", "PBE0-D3(BJ)": 1.936}, {"member": "SnMe2(NH2)2", "PBE0-D3(BJ)": 2.132}]}]}